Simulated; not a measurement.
{"formula": "LaNiPuO6", "space_group": "P-31c", "property": "Bader charges", "method": {"name": "r²SCAN+U (U = 2.4 eV on Ni and 1 eV on Pu), with Bader's analysis of the density", "program": "our DFT code", "known_error": "In our tests on over 100 crystals, our DFT code's and VASP's mean charges of an element differed by 0.01 e in the median, and by about 0.3 e at most, in perchlorates, where our DFT code's match a calculation with all the electrons."}, "notes": ["A Bader charge is not an oxidation state: in a salt it's usually smaller, and in an alloy it also counts how the atoms share the space.", "Our own script averages the atoms' charges, and gives any maximum of the density on a bond between two like atoms of a non-metal or metalloid to those atoms.", "The values leave out spin–orbit coupling.", "The remaining notes are on the crystal's structure and ground state.", "In our tests on oxides, the gap in r²SCAN with a U missed measured ones by 0.5 eV on average, and was about as often too wide as too narrow.", "With spin–orbit coupling a gap in r²SCAN+U is usually too narrow, so it needn't be nearer the real one than the gap without.", "r²SCAN+U can choose the wrong magnetic order, or give one to a crystal that really has none."], "caution": "The crystal's structure or ground state is in some doubt; see the notes after the results.", "structure": {"cell": {"a": 5.269, "c": 10.631}, "sites": [["La", "2b", 0, 0, 0], ["Ni", "2c", "1/3", "2/3", 0.25], ["Pu", "2d", "2/3", "1/3", 0.25], ["O", "12i", 0.0094, 0.3643, 0.6435]], "relaxed_in": "r²SCAN+U (U = 2.4 eV on Ni and 1 eV on Pu)", "starting_structure": "a calculated one from the Alexandria database"}, "values": {"mean_charges_e": {"La": 2.29, "Ni": 1.35, "Pu": 2.75, "O": -1.06}, "mean_basin_volumes_Å3": {"La": 19.3, "Ni": 8.8, "Pu": 12.9, "O": 14.5}}, "ground_state": {"method": "r²SCAN+U", "program": "our DFT code", "energy_above_hull_meV_per_atom": 99, "magnetic_order": "antiferromagnetic", "kind_of_order_is_decided_in_this_method": false}, "notes_on_the_results": {"notes": ["The remaining notes are on the crystal's structure and ground state.", "The ground state's moments on plutonium are the spins alone, without the orbital moments that spin–orbit coupling brings. The real moments on plutonium, and their order, may be quite different, or they may vanish.", "The magnetic order is undecided, since the lowest states are too close to rank with confidence.", "The gap depends on the order: in r²SCAN+U and on the same k-points, another state, with a net moment of 1.0 μB per formula unit, has a gap that is 0.08 eV narrower."]}, "run_times": {"this_property": ["Our DFT code, r²SCAN+U single point with Bader charges (18 atoms, 196 k-points, spin-polarised): 52 s on 16 vCPUs (Intel Xeon)."]}}